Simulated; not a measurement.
{"material": "amorphous SiO₂/largely crystalline HfO₂ with an oxide layer of 50% Ge and 50% Tl", "family": "dipole layers between amorphous silica and largely crystalline hafnia", "design": {"dopant": "Tl", "codopant": "Ge", "share": 50}, "added_cations_1e14_per_cm2": {"Ge": 3.63, "Tl": 3.63}, "method": "Learned potentials made this structure. NEP89 quenched the two films, and PET-MAD relaxed them, and then, with every mass set to 25 u, melted the middle of the stack at 5000 K, held it at 3200 K for 4.5 ps, cooled it to 1400 K in 9 ps and then to 100 K, and relaxed it. r²SCAN at 500 eV (PAW, Γ point, dipole correction) then relaxed it for up to 12 steps, towards 0.12 eV/Å. Atoms tagged 0 stayed where the potentials put them, and those tagged 2 moved as one body. The undoped stacks' and crystalline oxides' values were calculated beforehand in the DFT code, with the same PAW files. A threshold shift is the vacuum step of a blank, which is the same stack with a layer of HfO₂, less this stack's.", "check_against_measurements": "This method missed its check: for six elements, differences between mean shifts were 0.32 V off, where 0.25 was allowed and predicting no change gives 0.44. That supports a large change's direction, and not its size. The other quantities are unchecked. No measured shift was compared for Ge. No measured shift was compared for Tl.", "limits": "There is no silicon channel, gate metal or fixed charge, and the layer was put at the interface by hand. The potentials have no explicit long-range electrostatics. PET-MAD's energies favour large dipoles more than r²SCAN's do, so it probably exaggerates differences between layers. The slab's free faces can set its gap. The melt's height is fixed by an assumed volume for each oxide, which the added thickness mostly repeats.", "note": "This is one small glass. Its step scatters from glass to glass by 0.6 to 1.2 V, depending on the layer, so only the mean of many is a prediction. A state's shares are as the DFT code divides it among the atoms, and another division would give other shares.", "zero_of_the_shifts": "The blank only adds HfO₂ to HfO₂, which should shift nothing, yet its vacuum step lies 0.26 ± 0.05 V from that of the stack with no layer, for an unknown cause. So the zero of these shifts is unsure by about that much, and those from the blank were mostly more negative than the measured ones.", "threshold_shift_of_all_cells_V": {"mean": -0.809, "standard_error": 0.084, "cells": 128, "mean_from_the_stack_with_no_layer": -0.544}, "r2SCAN": {"vacuum_step_hafnia_less_silica_eV": -1.503, "slab_gap_eV": 3.112, "highest_filled_state_shares": {"Si": 0.03, "O": 0.57, "Hf": 0.01, "Ge": 0.0, "Tl": 0.39}, "lowest_empty_state_shares": {"Si": 0.01, "O": 0.51, "Hf": 0.18, "Ge": 0.22, "Tl": 0.08}, "threshold_shift_V": -0.025, "largest_force_left_eV_per_angstrom": 0.091, "dopants": {"Ge": {"effective_coordination_number": 3.98, "oxygen_bond_angstrom": 1.754, "share_of_its_oxygens_on_Si": 0.38, "share_of_its_oxygens_on_Hf": 0.62}, "Tl": {"effective_coordination_number": 3.48, "oxygen_bond_angstrom": 2.643, "share_of_its_oxygens_on_Si": 0.64, "share_of_its_oxygens_on_Hf": 0.43}}, "Si_O_Si_bridges": 42, "oxygens_on_one_Si": 12, "O_O_bonds": 0}, "structure_from_the_learned_potentials": {"cell_angstrom": [10.5, 10.5, 29.0], "elements": "Si O O O O O O O O O Si O Si O O Si Si Si O O O O Si O O O O O Si O O Si O O O Si Si O O O O O O O O Si O Si O O Si Si Si O Si Si Si Si O O Si O O Si O O O Si O O Si O O O Hf Hf Hf O O Hf Hf O O O O Hf O O O Hf O O Hf O O O Hf O O Hf Hf Hf O Hf O O O O Hf O Hf O O O Hf Hf O O O O Hf O Hf O Hf O O O O Hf O O O O O O O Hf O O O O Hf Hf O Ge Ge Tl O Tl Ge O O O O Tl Tl Ge O O O O", "tags": "101111111000101100001001001001001111110001001000101111111000110011000111211211111111222211121212121221211221222221112122212122121222112111211222111111111111111111", "positions_angstrom": [[6.255, 4.311, 11.607], [1.604, 3.578, 8.589], [8.97, 1.619, 9.603], [2.172, 4.463, 11.08], [6.136, 4.793, 10.066], [8.034, 9.694, 9.889], [9.07, 9.377, 12.97], [6.824, 2.801, 11.631], [5.484, 9.132, 10.402], [5.848, 6.997, 8.952], [1.526, 3.075, 7.056], [8.261, 9.441, 5.324], [10.133, 1.482, 10.712], [1.726, 1.472, 6.99], [9.988, 6.587, 11.841], [10.028, 6.818, 10.262], [8.939, 3.014, 5.971], [4.393, 4.19, 6.998], [9.164, 0.213, 7.448], [5.529, 4.785, 5.939], [5.084, 1.803, 13.503], [5.599, 0.946, 6.153], [9.341, 0.075, 5.83], [8.682, 9.457, 16.188], [7.541, 5.536, 7.509], [2.897, 3.779, 6.392], [4.929, 4.352, 14.721], [0.413, 10.182, 5.568], [8.28, 0.438, 8.768], [3.029, 5.654, 13.248], [4.138, 5.215, 8.23], [7.196, 8.347, 5.957], [0.222, 5.487, 9.588], [7.082, 7.927, 11.999], [0.612, 0.294, 10.139], [9.169, 0.369, 13.489], [1.318, 9.462, 9.464], [5.314, 6.757, 13.62], [1.435, 9.415, 7.808], [3.192, 10.084, 5.92], [8.231, 4.339, 5.267], [9.604, 1.335, 12.22], [5.116, 2.912, 7.693], [6.744, 0.899, 8.483], [8.531, 6.876, 9.592], [7.1, 5.345, 5.949], [7.702, 2.66, 6.994], [7.386, 6.855, 8.453], [2.846, 9.512, 10.059], [7.171, 6.848, 5.269], [1.044, 4.162, 9.96], [4.976, 5.786, 9.485], [4.761, 2.73, 14.799], [0.243, 2.99, 10.736], [4.352, 10.094, 9.786], [6.869, 6.862, 13.202], [6.958, 9.291, 11.095], [1.708, 10.411, 6.552], [7.702, 8.119, 7.486], [9.097, 1.572, 5.179], [4.199, 5.831, 14.44], [4.681, 4.148, 12.024], [4.488, 10.1, 8.149], [6.295, 1.896, 7.291], [0.463, 8.142, 9.892], [7.897, 1.002, 14.361], [5.653, 8.899, 5.974], [4.717, 10.113, 6.54], [10.487, 3.394, 6.482], [4.556, 1.03, 10.628], [3.43, 5.16, 11.77], [3.983, 6.243, 10.681], [4.723, 5.994, 23.821], [8.973, 6.187, 19.645], [2.524, 7.884, 19.632], [6.162, 9.498, 22.294], [2.586, 4.225, 19.772], [3.648, 6.642, 15.652], [1.966, 10.346, 16.142], [7.866, 0.791, 19.686], [0.106, 5.985, 18.359], [3.376, 1.62, 17.763], [6.452, 2.517, 20.163], [6.409, 5.967, 20.018], [2.281, 5.996, 23.77], [0.911, 2.497, 22.289], [9.974, 9.496, 23.821], [5.047, 0.747, 22.003], [1.128, 5.946, 20.187], [0.022, 2.644, 18.37], [1.413, 9.469, 20.272], [10.296, 7.747, 22.006], [5.423, 9.257, 18.186], [5.048, 7.746, 22.008], [3.186, 2.445, 15.076], [10.297, 4.247, 22.005], [10.444, 0.132, 16.499], [2.281, 2.497, 23.762], [8.826, 1.292, 17.347], [8.827, 4.245, 23.398], [6.164, 2.496, 22.299], [7.899, 4.234, 19.604], [9.974, 5.996, 23.821], [7.166, 0.672, 16.145], [0.74, 0.678, 18.435], [5.047, 4.245, 22.007], [2.323, 0.744, 21.807], [9.304, 4.258, 18.078], [0.912, 5.997, 22.295], [2.281, 9.5, 23.768], [3.575, 4.244, 23.395], [7.532, 2.499, 23.777], [7.575, 4.242, 21.814], [0.745, 2.204, 16.446], [5.182, 2.592, 18.488], [7.964, 7.919, 19.746], [7.575, 0.752, 21.814], [3.661, 9.704, 19.106], [7.574, 7.746, 21.813], [4.722, 9.496, 23.818], [3.575, 0.745, 23.392], [3.751, 2.479, 19.973], [6.161, 5.995, 22.297], [8.996, 2.434, 19.821], [3.576, 7.745, 23.396], [7.532, 9.5, 23.768], [5.81, 9.706, 16.28], [2.325, 4.248, 21.808], [1.35, 7.535, 18.139], [8.826, 7.746, 23.397], [9.975, 2.495, 23.818], [10.296, 0.746, 22.003], [6.784, 0.076, 12.083], [6.674, 3.977, 18.094], [4.722, 2.494, 23.821], [8.934, 9.595, 19.57], [4.477, 7.458, 18.34], [2.364, 0.733, 19.638], [7.532, 5.997, 23.77], [7.155, 7.87, 17.795], [9.471, 6.735, 16.757], [2.324, 7.746, 21.812], [0.912, 9.496, 22.293], [8.827, 0.746, 23.397], [6.377, 9.32, 20.056], [4.923, 5.935, 19.054], [5.731, 1.442, 11.914], [3.664, 8.909, 14.666], [1.329, 4.303, 18.174], [10.242, 4.529, 13.126], [8.191, 7.773, 16.252], [1.189, 2.582, 20.118], [10.378, 0.492, 14.583], [4.215, 4.473, 18.358], [3.611, 6.044, 20.225], [7.931, 4.242, 15.902], [0.526, 8.227, 13.27], [2.398, 1.533, 16.31], [7.677, 7.118, 14.645], [7.142, 5.334, 12.551], [5.708, 2.215, 16.062], [6.342, 0.762, 18.27]]}, "structure_after_r2SCAN": {"cell_angstrom": [10.5, 10.5, 29.0], "elements": "Si O O O O O O O O O Si O Si O O Si Si Si O O O O Si O O O O O Si O O Si O O O Si Si O O O O O O O O Si O Si O O Si Si Si O Si Si Si Si O O Si O O Si O O O Si O O Si O O O Hf Hf Hf O O Hf Hf O O O O Hf O O O Hf O O Hf O O O Hf O O Hf Hf Hf O Hf O O O O Hf O Hf O O O Hf Hf O O O O Hf O Hf O Hf O O O O Hf O O O O O O O Hf O O O O Hf Hf O Ge Ge Tl O Tl Ge O O O O Tl Tl Ge O O O O", "tags": "101111111000101100001001001001001111110001001000101111111000110011000111211211111111222211121212121221211221222221112122212122121222112111211222111111111111111111", "positions_angstrom": [[6.242, 4.215, 11.491], [1.604, 3.578, 8.589], [8.976, 1.647, 9.55], [2.16, 4.462, 11.036], [6.13, 4.747, 9.977], [8.058, 9.693, 9.858], [8.965, 9.391, 12.627], [6.802, 2.711, 11.491], [5.511, 9.125, 10.361], [5.848, 6.997, 8.952], [1.526, 3.075, 7.056], [8.261, 9.441, 5.324], [10.155, 1.542, 10.632], [1.726, 1.472, 6.99], [9.996, 6.502, 11.793], [10.036, 6.842, 10.236], [8.939, 3.014, 5.971], [4.393, 4.19, 6.998], [9.164, 0.213, 7.448], [5.529, 4.785, 5.939], [5.067, 1.758, 13.381], [5.599, 0.946, 6.153], [9.341, 0.075, 5.83], [8.588, 9.329, 15.938], [7.541, 5.536, 7.509], [2.897, 3.779, 6.392], [4.887, 4.295, 14.642], [0.413, 10.182, 5.568], [8.28, 0.438, 8.768], [2.997, 5.58, 13.202], [4.138, 5.215, 8.23], [7.196, 8.347, 5.957], [0.284, 5.575, 9.498], [7.059, 7.822, 11.856], [0.664, 0.372, 10.078], [9.124, 0.333, 13.276], [1.316, 9.484, 9.457], [5.285, 6.646, 13.438], [1.435, 9.415, 7.808], [3.192, 10.084, 5.92], [8.231, 4.339, 5.267], [9.616, 1.395, 12.133], [5.116, 2.912, 7.693], [6.744, 0.899, 8.483], [8.534, 6.872, 9.582], [7.1, 5.345, 5.949], [7.702, 2.66, 6.994], [7.386, 6.855, 8.453], [2.842, 9.458, 10.049], [7.171, 6.848, 5.269], [1.027, 4.221, 9.913], [4.982, 5.782, 9.465], [4.682, 2.678, 14.646], [0.182, 3.081, 10.684], [4.344, 10.048, 9.767], [6.836, 6.74, 13.017], [7.0, 9.258, 11.063], [1.708, 10.411, 6.552], [7.702, 8.119, 7.486], [9.097, 1.572, 5.179], [4.197, 5.788, 14.347], [4.666, 4.077, 11.932], [4.488, 10.1, 8.149], [6.295, 1.896, 7.291], [0.424, 8.204, 9.915], [7.902, 0.999, 14.183], [5.653, 8.899, 5.974], [4.717, 10.113, 6.54], [10.487, 3.394, 6.482], [4.498, 1.0, 10.571], [3.436, 5.122, 11.722], [4.006, 6.231, 10.677], [4.719, 5.852, 23.471], [8.956, 6.053, 19.318], [2.494, 7.719, 19.284], [6.158, 9.355, 21.944], [2.575, 4.072, 19.42], [3.718, 6.664, 15.538], [1.927, 10.211, 15.87], [7.871, 0.657, 19.321], [0.085, 5.839, 18.029], [3.274, 1.535, 17.469], [6.454, 2.376, 19.813], [6.387, 5.826, 19.684], [2.278, 5.854, 23.419], [0.908, 2.354, 21.939], [9.97, 9.354, 23.47], [5.043, 0.605, 21.653], [1.121, 5.819, 19.832], [-0.013, 2.517, 18.058], [1.402, 9.319, 19.923], [10.292, 7.604, 21.656], [5.363, 9.122, 17.87], [5.044, 7.603, 21.657], [3.093, 2.401, 14.833], [10.294, 4.105, 21.655], [10.396, -0.07, 16.273], [2.278, 2.354, 23.412], [8.76, 1.112, 17.128], [8.824, 4.102, 23.048], [6.161, 2.354, 21.949], [7.877, 4.098, 19.269], [9.97, 5.853, 23.47], [7.097, 0.539, 15.897], [0.69, 0.545, 18.142], [5.044, 4.103, 21.656], [2.319, 0.602, 21.457], [9.27, 4.12, 17.743], [0.909, 5.855, 21.944], [2.278, 9.358, 23.417], [3.572, 4.102, 23.045], [7.529, 2.357, 23.426], [7.572, 4.099, 21.464], [0.646, 2.042, 16.139], [5.158, 2.458, 18.161], [7.93, 7.773, 19.417], [7.571, 0.609, 21.464], [3.618, 9.585, 18.751], [7.57, 7.604, 21.463], [4.719, 9.353, 23.468], [3.572, 0.602, 23.042], [3.752, 2.35, 19.663], [6.158, 5.853, 21.946], [8.987, 2.308, 19.519], [3.573, 7.602, 23.046], [7.528, 9.357, 23.417], [5.738, 9.58, 15.96], [2.322, 4.105, 21.458], [1.299, 7.414, 17.794], [8.823, 7.603, 23.046], [9.972, 2.352, 23.468], [10.292, 0.603, 21.652], [6.736, 0.024, 12.054], [6.64, 3.856, 17.771], [4.719, 2.351, 23.471], [8.907, 9.432, 19.194], [4.419, 7.335, 18.105], [2.343, 0.592, 19.303], [7.529, 5.855, 23.419], [7.061, 7.695, 17.491], [9.422, 6.621, 16.484], [2.321, 7.603, 21.462], [0.908, 9.354, 21.943], [8.824, 0.603, 23.047], [6.355, 9.181, 19.724], [4.893, 5.787, 18.735], [5.7, 1.38, 11.806], [3.585, 8.848, 14.316], [1.303, 4.162, 17.828], [10.424, 4.437, 13.094], [8.12, 7.641, 16.015], [1.182, 2.45, 19.778], [10.333, 0.284, 14.366], [4.188, 4.34, 18.01], [3.599, 5.866, 19.926], [7.875, 4.093, 15.554], [0.204, 8.035, 13.469], [2.309, 1.41, 16.012], [7.658, 6.99, 14.43], [7.14, 5.214, 12.431], [5.603, 2.099, 15.893], [6.294, 0.602, 17.966]]}, "run_times": ["melt and quench of 2 cells with the learned potential PET-MAD, 64 runs (162 atoms): 2,270 to 5,699 s each on 4 vCPUs (AMD EPYC, Intel Xeon).", "r²SCAN relaxation, 128 runs (162 atoms): 89 to 699 s each on 16 vCPUs (AMD EPYC, Intel Xeon).", "HSE06 single point, 4 runs (162 atoms): 408 to 1,136 s each on 16 vCPUs (AMD EPYC, Intel Xeon)."]}